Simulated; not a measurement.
{"formula": "Ca6N3HCl2", "space_group": "P-3m1", "property": "Bader charges", "method": {"name": "r²SCAN, with Bader's analysis of the density", "program": "our DFT code", "known_error": "In our tests on over 100 crystals, our DFT code's and VASP's mean charges of an element differed by 0.01 e in the median, and by about 0.3 e at most, in perchlorates, where our DFT code's match a calculation with all the electrons."}, "notes": ["A Bader charge is not an oxidation state: in a salt it's usually smaller, and in an alloy it also counts how the atoms share the space.", "Our own script averages the atoms' charges, and gives any maximum of the density on a bond between two like atoms of a non-metal or metalloid to those atoms.", "The remaining notes are on the crystal's structure and ground state.", "The gap in r²SCAN is typically 20 to 30% too narrow, by our tests."], "structure": {"cell": {"a": 3.62, "c": 18.97}, "sites": [["Ca", "2c", 0, 0, 0.2832], ["Ca", "2d", "1/3", "2/3", 0.0648], ["Ca", "2d", "1/3", "2/3", 0.5874], ["N", "1a", 0, 0, 0], ["N", "2d", "1/3", "2/3", 0.3478], ["H", "1b", 0, 0, 0.5], ["Cl", "2d", "1/3", "2/3", 0.826]], "relaxed_in": "r²SCAN", "starting_structure": "a calculated one, made by putting other elements into a structure from the Materials Project or the Crystallography Open Database and relaxing it with the learned potential PET-OMat"}, "values": {"mean_charges_e": {"Ca": 1.43, "N": -2.02, "H": -0.81, "Cl": -0.86}, "mean_basin_volumes_Å3": {"Ca": 13.3, "N": 20.8, "H": 16.3, "Cl": 28.3}}, "ground_state": {"method": "r²SCAN", "program": "our DFT code", "energy_above_hull_meV_per_atom": 2, "magnetic_order": "none"}, "run_times": {"this_property": ["Our DFT code, r²SCAN single point with Bader charges (12 atoms, 200 k-points): 17 s on 4 vCPUs (Intel Xeon)."]}}